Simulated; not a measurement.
{"formula": "Rb3CeBi2Te6", "space_group": "C2/m", "property": "orbital make-up of the electronic states", "method": {"name": "r²SCAN+rVV10, with Löwdin's projections of the states", "program": "our DFT code", "known_error": "In our tests on 61 crystals, our DFT code and VASP agreed within 0.05 eV on a centre and 1 point on a share nine times in ten, but another choice of orbitals often changes a share by 10 to 60% of itself, and typically moves a centre by 0.1 eV, or by 0.3 for an early metal's d and 0.7 for a metal's p."}, "notes": ["Our DFT code projects the states on free atoms' orbitals, made orthogonal by Löwdin's method, and our own script averages over energy, so counts and shares are approximate.", "A shell's centre is the mean energy of the middle 80% of its filled states, over all its element's atoms, and its marks are the means around their 10% and 90% points. Its count includes its share of the bonds, so a formally empty shell has one too.", "Energies are from the valence-band top, and states are counted down to −12 eV, or −17 for Rb 4p, Ce 5d, Bi 6s, Bi 6p, Te 5s and Te 5p. A shell may have gaps between its marks, so its centre is a mean and needn't be a level. Weight in a distant band can pull a mark far out, and the centre too.", "The shares of the highest filled and the lowest empty state are means over any states that are degenerate with them. Those within 0.3 eV can differ, since a flatter band nearby can outweigh that state.", "The rest of the states lies in shells that aren't named, such as most elements' outer s, or in no orbital, as between the atoms. Most metals' empty p shells aren't projected on, so their neighbours' counts and shares take in part of that weight.", "The d shell of Ce is wide enough to take in part of the neighbours' states, so its weight in the filled states can be too high.", "The remaining notes are on the crystal's structure and ground state.", "r²SCAN leaves the 4f electron of trivalent Ce at the Fermi level, which can make an insulator a metal. A partly filled 4f shell has several states in r²SCAN, and a calculation can end in one that is up to 0.1 eV per atom above the lowest.", "The ground state's band edges weren't searched for again with spin–orbit coupling, so its gap with that may be too wide. The ground state's two gaps alone don't show whether spin–orbit coupling has inverted the bands.", "With spin–orbit coupling a gap in r²SCAN+rVV10 is usually too narrow, unless the bands are inverted, so it needn't be nearer the real one than the gap without.", "r²SCAN+rVV10 can choose the wrong magnetic order, or give one to a crystal that really has none."], "caution": "The crystal's structure or ground state is in some doubt; see the notes after the results.", "values": {"filled_shells": {"Rb 4p": {"electrons_per_atom": 6.0, "centre_eV": -11.74, "lower_mark_eV": -11.9, "upper_mark_eV": -11.4}, "Ce 5d": {"electrons_per_atom": 1.7, "centre_eV": null, "lower_mark_eV": null, "upper_mark_eV": -1.4}, "Ce 4f": {"electrons_per_atom": 1.2, "centre_eV": -0.15, "lower_mark_eV": -1.4, "upper_mark_eV": 0.0}, "Bi 6s": {"electrons_per_atom": 2.0, "centre_eV": -11.03, "lower_mark_eV": -12.7, "upper_mark_eV": -4.9}, "Bi 6p": {"electrons_per_atom": 2.5, "centre_eV": null, "lower_mark_eV": null, "upper_mark_eV": -2.6}, "Te 5s": {"electrons_per_atom": 1.8, "centre_eV": -10.6, "lower_mark_eV": -12.1, "upper_mark_eV": -9.1}, "Te 5p": {"electrons_per_atom": 4.7, "centre_eV": -2.08, "lower_mark_eV": -3.8, "upper_mark_eV": -1.2}}, "shares_within_0.3_eV_of_the_valence_band_top_percent": {"Ce 4f": 100}, "shares_within_0.3_eV_of_the_conduction_band_bottom_percent": {"Ce 4f": 87, "Te 5p": 5, "Bi 6p": 4, "Te 5s": 1, "the rest": 3}, "shares_of_the_highest_filled_state_percent": {"Ce 4f": 100}, "shares_of_the_lowest_empty_state_percent": {"Ce 4f": 66, "Bi 6p": 17, "Te 5p": 11, "Te 5s": 1, "the rest": 5}}, "structure": {"cell": {"a": 7.978, "b": 13.819, "c": 8.86, "beta": 107.48}, "sites": [["Rb", "2a", 0, 0, 0], ["Rb", "4g", 0, 0.3345, 0], ["Ce", "2d", 0, 0.5, 0.5], ["Bi", "4h", 0, 0.1668, 0.5], ["Te", "4i", 0.23, 0, 0.7058], ["Te", "8j", 0.2382, 0.3307, 0.7063]], "relaxed_in": "r²SCAN+rVV10", "starting_structure": "a calculated one from the Alexandria database"}, "ground_state": {"method": "r²SCAN+rVV10", "program": "our DFT code", "energy_above_hull_meV_per_atom": 6, "magnetic_order": "antiferromagnetic", "kind_of_order_is_decided_in_this_method": false}, "notes_on_the_results": {"notes": ["Part of Ce 5d lies far down, among the s bands, which pull its lower mark down to −9.6 eV, and can pull its centre too, which comes out at −2.88 eV, so neither is given as a value.", "Part of Bi 6p lies far down, among the s bands, which pull its lower mark down to −8.9 eV, and can pull its centre too, which comes out at −3.84 eV, so neither is given as a value.", "The highest energy at which Rb 4p holds most of the states is −11.58 eV, with no empty range between that and the next filled states.", "These states are calculated without spin–orbit coupling, which would split Bi 6p, Ce 4f, Rb 4p and Te 5p, and could mix or swap the make-up of the band edges.", "The remaining notes are on the crystal's structure and ground state.", "The magnetic order is undecided, since the states that were compared may fill their orbitals differently.", "Beside the open 4f shell of trivalent Ce, the gap in r²SCAN+rVV10 usually opens at the 4f levels, and one of this size was typically a third of HSE06's in our tests."]}, "run_times": {"this_property": ["Our DFT code, r²SCAN+rVV10 single point with density of states (24 atoms, 36 k-points, 245-point k-mesh for the density of states, spin-polarised): 28 min on 16 vCPUs (Intel Xeon).", "Our DFT code, r²SCAN+rVV10 single point with density of states (24 atoms, 60 k-points, 245-point k-mesh for the density of states, spin-polarised): 10 min on 32 vCPUs (Intel Xeon).", "Together these used 13 vCPU-hours."]}}